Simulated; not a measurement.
{"formula": "Ag2ZnGa6", "space_group": "C2/m", "property": "Bader charges", "method": {"name": "r²SCAN, with Bader's analysis of the density", "program": "our DFT code", "known_error": "In our tests on over 100 crystals, our DFT code's and VASP's mean charges of an element differed by 0.01 e in the median, and by about 0.3 e at most, in perchlorates, where our DFT code's match a calculation with all the electrons."}, "notes": ["Sites are numbered by element in the order of the structure's list, and are given only where an element's atoms differ by 0.05 e or more.", "A Bader charge is not an oxidation state: in a salt it's usually smaller, and in an alloy it also counts how the atoms share the space.", "Our own script averages the atoms' charges, and gives any maximum of the density on a bond between two like atoms of a non-metal or metalloid to those atoms.", "Electrons between the atoms, as in an electride, count as an atom's unless the density has a maximum there."], "caution": "The crystal's structure or ground state is in some doubt; see the notes after the results.", "structure": {"cell": {"a": 13.441, "b": 2.866, "c": 8.38, "beta": 98.82}, "sites": [["Ag", "4i", 0.4428, 0, 0.2652], ["Zn", "2a", 0, 0, 0], ["Ga", "4i", 0.1162, 0, 0.3224], ["Ga", "4i", 0.2066, 0, 0.633], ["Ga", "4i", 0.3256, 0, 0.9487]], "relaxed_in": "r²SCAN", "starting_structure": "a calculated one from the Alexandria database"}, "values": {"mean_charges_e": {"Ag": -0.17, "Zn": 0.16, "Ga": 0.03}, "charges_of_unlike_sites_e": {"Ga1": 0.03, "Ga2": 0.08, "Ga3": -0.01}, "mean_basin_volumes_Å3": {"Ag": 20.1, "Zn": 14.2, "Ga": 17.5}}, "ground_state": {"method": "r²SCAN", "program": "our DFT code", "energy_above_hull_meV_per_atom": 94, "magnetic_order": "none"}, "notes_on_the_results": {"notes": ["The remaining notes are on the crystal's structure and ground state.", "The crystal's relaxation moved far from the starting structure."]}, "run_times": {"this_property": ["Our DFT code, r²SCAN single point with Bader charges (9 atoms, 648 k-points): 18 s on 16 vCPUs (AMD EPYC)."]}}